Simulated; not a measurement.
{"formula": "La8Co3", "space_group": "R-3", "property": "electric field gradients and quadrupole couplings", "method": {"name": "r²SCAN", "program": "dft", "known_error": "In our tests on 74 crystals, none a known magnet or with a U, 83 quadrupole couplings lay typically 10% from the measured ones, but small ones can be far off, and in four salts with nearly degenerate d orbitals Fe's Mössbauer splittings were mostly 1.6 to 3 times too large."}, "notes": ["The gradients are for atoms at rest. Vzz is the tensor's principal value of largest size. A coupling is the size of eQVzz/h, for the isotope's tabulated quadrupole moment Q (Stone, IAEA, INDC(NDS)-0833, 2021). A site's number counts its element's sites in the structure's order.", "The gradients are those of the magnetic state, whose order, uneven filling of the orbitals or slight distortion can give a site a gradient or an asymmetry that the structure's symmetry forbids. Where it makes a site's atoms differ, the largest is given. An NQR line leaves out the hyperfine field of that order, which would split it.", "The remaining notes are on the crystal's structure and ground state.", "r²SCAN puts the magnetic metals Cr, Fe and Co too low in energy beside many of their compounds, so one that has been made can seem unstable, most of all where that element is among its competing phases."], "caution": "Some of these results are doubtful; see the notes after them.", "structure": {"cell": {"a": 9.972, "c": 11.733}, "sites": [["La", "6c", 0, 0, 0.1767], ["La", "18f", 0.0374, 0.433, 0.2744], ["Co", "9d", 0.5, 0, 0.5]], "relaxed_in": "r²SCAN", "starting_structure": "a calculated one from the Alexandria database"}, "values": {"sites": {"La1": {"Vzz_1e21_V_per_m2": 6.59, "asymmetry": 0.0, "isotope": "139La", "quadrupole_coupling_size_MHz": 32.8, "highest_NQR_line_MHz": 7.03}, "La2": {"Vzz_1e21_V_per_m2": -2.26, "asymmetry": 0.17, "isotope": "139La", "quadrupole_coupling_size_MHz": 11.3, "highest_NQR_line_MHz": 2.41}, "Co": {"Vzz_1e21_V_per_m2": -4.94, "asymmetry": 0.69, "Vzz_axis": "at 82° to its shortest bond (to La)", "isotope": "59Co", "quadrupole_coupling_size_MHz": 50.1, "highest_NQR_line_MHz": 10.2}}}, "ground_state": {"method": "r²SCAN", "program": "dft", "energy_above_hull_meV_per_atom": 94, "magnetic_order": "ferromagnetic", "kind_of_order_is_decided_in_this_method": false}, "notes_on_the_results": {"notes": ["By Löwdin's projections, Co's d orbitals hold 7.97 electrons, and dxy + dx²−y² − (dxz + dyz)/2 − dz² is −0.01, with z along the axis of Vzz. These counts move charge from anions to cations, so they compare only between sites with like neighbours, and to about 0.03 electron. A positive imbalance makes Vzz more positive, but uneven p orbitals, which aren't counted, often outweigh it.", "At La1 and La2, a coarser mesh of k-points may change the gradient by up to a quarter, or by 0.04 × 10²¹ V/m² where it is small.", "The remaining notes are on the crystal's structure and ground state.", "The magnetic order is undecided, since the lowest states are too close to rank with confidence. DFT often gives a metal weak moments that the real one lacks, so this one's may not be real."]}, "run_times": {"this_property": ["r²SCAN single point with electric field gradients, 2 runs (11 atoms, spin-polarised): 63 s (250 k-points) and 2.3 min (648 k-points) on 16 vCPUs (AMD EPYC).", "r²SCAN single point (11 atoms, 250 k-points, spin-polarised): 83 s on 16 vCPUs (AMD EPYC).", "Together these used 76 vCPU-minutes."]}}